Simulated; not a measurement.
{"material": "Ge/Si₀.₅₉₃₇₅Ge₀.₄₀₆₂₅ on Si₀.₂₅Ge₀.₇₅(001)", "family": "junctions of silicon, germanium and tin", "design": {"substrate": "Si0.25Ge0.75", "face": "001", "first": "Ge", "second": "Si0.59375Ge0.40625"}, "junction": "Ge/Si₀.₅₉₃₇₅Ge₀.₄₀₆₂₅ on Si₀.₂₅Ge₀.₇₅(001)", "substrate": "Si0.25Ge0.75", "face": "001", "method": "VASP. Each layer is strained to the substrate's lattice and relaxed in r²SCAN+rVV10. Its band edges are HSE06's, plus the shift that spin–orbit coupling gives the valence edge in r²SCAN. A superlattice of the two, relaxed in r²SCAN, lines them up. An alloy's conduction edge is the centre of its lowest unfolded valley. Its valence edge comes from the centre of its cell's three top levels, split again by the standard three-band formula, with its parents' calculated splitting under this strain and the cell's own strength of spin–orbit coupling.", "check_against_measurements": {"summary": "Against 19 measured junctions on (001), the barrier for holes missed by 0.10 eV on average, which passed narrowly. Most were measured by only one laboratory each, 17 have pure silicon as one side, and only three differ in tin, by up to 10%. The four barriers for electrons all join silicon to alloys with at most 35% germanium, so those in germanium-rich or tin alloys are unchecked, as are junctions of germanium with its tin alloys, the (110) face and the gaps.", "properties": {"barrier for holes": {"bar": "met", "least_change_taken_as_resolved": "0.2 eV"}, "barrier for electrons": {"bar": "missed, with only four measured junctions against the six needed, though those were 0.05 eV off on average", "least_change_taken_as_resolved": "0.2 eV"}}}, "limits": "The atoms are at rest and the interfaces abrupt. Each layer is taken as coherent and uniform, whether or not it could be grown so. This method's gaps are mostly too small, by up to about 0.3 eV in cubic III–V compounds, 0.5 in cubic II–VI ones and 0.9 in ZnO, so it can close a narrow gap that is really open. Against the centre of the top levels in cells of 256 atoms, in r²SCAN without spin–orbit coupling, an alloy's valence edge was mostly within 0.04 eV, but up to 0.12 too low in alloys of very unlike anions, whose highest, partly localised level lay up to 0.18 above it. The small cell also mixes the valleys, so the conduction edge can lie 0.3 eV above the cell's lowest level, and is then uncertain by about 0.1.", "definition": "A barrier is the step in energy that a carrier meets in passing from the first layer into the second, as the mean of the superlattice's two interfaces. For electrons it is the second layer's conduction edge less the first's, and for holes the first layer's valence edge less the second's.", "barriers_eV": {"HSE06": {"electrons": -0.39, "holes": 0.383}, "HSE06 with spin–orbit coupling": {"electrons": -0.39, "holes": 0.459}}, "alignment_as_calculated": "of type II, with electrons in the second layer and holes in the first, whose edges lie 0.31 eV apart", "first_layer": {"material": "Ge", "cell": "four atoms", "unstrained_a_by_Vegards_law_A": 5.65, "mean_strain_in_plane_percent": -0.96, "strain_along_growth_axis_percent": 0.76, "mean_tensile_stress_in_plane_GPa": -1.5, "mean_bond_lengths_A": {"Ge–Ge": 2.437}, "band_gap_eV": {"HSE06": 0.8, "HSE06 with spin–orbit coupling": 0.704}, "HSE06_valleys_above_conduction_edge_eV": {"L": [0.0, 0.0, 0.0, 0.0], "Δ": [0.13, 0.13, 0.3], "Γ": [0.17], "X": [0.34, 0.34, 0.48]}, "r2SCAN_splitting_of_top_two_valence_bands_eV": 0.078, "structure_before_relaxing": {"cell_A": [[3.957, 0.0, 0.0], [0.0, 3.957, 0.0], [0.0, 0.0, 5.701]], "symbols": ["Ge", "Ge", "Ge", "Ge"], "positions_A": [[0.0, 0.0, 0.713], [1.978, 0.0, 2.138], [1.978, 1.978, 3.563], [0.0, 1.978, 4.989]]}, "structure_after_relaxing": {"cell_A": [[3.957, 0.0, 0.0], [0.0, 3.957, 0.0], [0.0, 0.0, 5.693]], "symbols": ["Ge", "Ge", "Ge", "Ge"], "positions_A": [[0.0, -0.0, 0.712], [1.978, 0.0, 2.135], [1.978, 1.978, 3.558], [-0.0, 1.978, 4.981]]}}, "second_layer": {"material": "Si0.59375Ge0.40625", "cell": "one special quasirandom structure of 32 atoms", "unstrained_a_by_Vegards_law_A": 5.521, "mean_strain_in_plane_percent": 1.36, "strain_along_growth_axis_percent": -1.28, "mean_tensile_stress_in_plane_GPa": 2.4, "mean_bond_lengths_A": {"Ge–Ge": 2.446, "Si–Ge": 2.411, "Si–Si": 2.371}, "band_gap_eV": {"HSE06": 0.793, "HSE06 with spin–orbit coupling": 0.772}, "HSE06_valleys_above_conduction_edge_eV": {"Δ": [0.27, 0.27, 0.0], "X": [0.36, 0.35, 0.14], "L": [0.63, 0.61, 0.63, 0.61], "Γ": [1.69]}, "splitting_of_top_two_valence_bands_from_its_parents_under_this_strain_eV": 0.145, "small_cells_own_highest_level_above_the_valence_edge_eV": -0.001, "structure_before_relaxing": {"cell_A": [[7.914, 0.0, 0.0], [0.0, 7.914, 0.0], [0.0, 0.0, 10.903]], "symbols": ["Ge", "Si", "Si", "Si", "Ge", "Ge", "Si", "Si", "Ge", "Si", "Si", "Si", "Si", "Si", "Si", "Ge", "Ge", "Si", "Ge", "Si", "Si", "Ge", "Ge", "Ge", "Si", "Si", "Si", "Ge", "Si", "Ge", "Ge", "Si"], "positions_A": [[0.0, 0.0, 0.681], [1.978, 0.0, 2.044], [1.978, 1.978, 3.407], [0.0, 1.978, 4.77], [0.0, 0.0, 6.133], [1.978, 0.0, 7.496], [1.978, 1.978, 8.859], [0.0, 1.978, 10.221], [0.0, 3.957, 0.681], [1.978, 3.957, 2.044], [1.978, 5.935, 3.407], [0.0, 5.935, 4.77], [0.0, 3.957, 6.133], [1.978, 3.957, 7.496], [1.978, 5.935, 8.859], [0.0, 5.935, 10.221], [3.957, 0.0, 0.681], [5.935, 0.0, 2.044], [5.935, 1.978, 3.407], [3.957, 1.978, 4.77], [3.957, 0.0, 6.133], [5.935, 0.0, 7.496], [5.935, 1.978, 8.859], [3.957, 1.978, 10.221], [3.957, 3.957, 0.681], [5.935, 3.957, 2.044], [5.935, 5.935, 3.407], [3.957, 5.935, 4.77], [3.957, 3.957, 6.133], [5.935, 3.957, 7.496], [5.935, 5.935, 8.859], [3.957, 5.935, 10.221]]}, "structure_after_relaxing": {"cell_A": [[7.914, 0.0, 0.0], [0.0, 7.914, 0.0], [0.0, 0.0, 10.901]], "symbols": ["Ge", "Si", "Si", "Si", "Ge", "Ge", "Si", "Si", "Ge", "Si", "Si", "Si", "Si", "Si", "Si", "Ge", "Ge", "Si", "Ge", "Si", "Si", "Ge", "Ge", "Ge", "Si", "Si", "Si", "Ge", "Si", "Ge", "Ge", "Si"], "positions_A": [[0.015, 0.026, 0.708], [1.975, 0.003, 2.1], [1.988, 1.986, 3.413], [0.032, 2.009, 4.752], [0.014, -0.008, 6.079], [2.006, 0.0, 7.513], [1.959, 2.011, 8.853], [0.031, 1.984, 10.217], [0.011, 3.932, 0.714], [2.003, 3.956, 2.076], [1.956, 5.929, 3.392], [0.008, 5.903, 4.73], [0.037, 3.963, 6.097], [1.976, 3.956, 7.483], [2.01, 5.902, 8.846], [0.033, 5.931, 10.207], [3.942, -0.031, 0.715], [5.94, -0.02, 2.069], [5.923, 1.99, 3.418], [3.923, 1.982, 4.779], [3.943, 0.026, 6.101], [5.909, 0.004, 7.461], [5.959, 1.987, 8.873], [3.928, 2.012, 10.244], [3.946, 3.986, 0.721], [5.912, 3.98, 2.045], [5.957, 5.926, 3.395], [3.948, 5.933, 4.757], [3.921, 3.932, 6.119], [5.939, 3.951, 7.431], [5.901, 5.925, 8.865], [3.923, 5.902, 10.237]]}}, "superlattice_before_relaxing": {"cell_A": [[7.914, 0.0, 0.0], [0.0, 7.914, 0.0], [0.0, 0.0, 33.429]], "symbols": ["Ge", "Ge", "Ge", "Ge", "Ge", "Ge", "Ge", "Ge", "Ge", "Ge", "Ge", "Ge", "Ge", "Ge", "Ge", "Ge", "Ge", "Ge", "Ge", "Ge", "Ge", "Ge", "Ge", "Ge", "Ge", "Ge", "Ge", "Ge", "Ge", "Ge", "Ge", "Ge", "Ge", "Ge", "Ge", "Ge", "Ge", "Ge", "Ge", "Ge", "Ge", "Ge", "Ge", "Ge", "Ge", "Ge", "Ge", "Ge", "Ge", "Si", "Si", "Si", "Ge", "Ge", "Si", "Si", "Ge", "Si", "Si", "Si", "Si", "Si", "Si", "Ge", "Ge", "Si", "Ge", "Si", "Si", "Ge", "Ge", "Ge", "Si", "Si", "Si", "Ge", "Si", "Ge", "Ge", "Si", "Ge", "Si", "Si", "Si", "Ge", "Si", "Si", "Si", "Ge", "Si", "Ge", "Si", "Si", "Si", "Si", "Ge"], "positions_A": [[0.0, 0.0, 0.712], [1.978, 0.0, 2.135], [1.978, 1.978, 3.558], [0.0, 1.978, 4.981], [0.0, 0.0, 6.404], [1.978, 0.0, 7.828], [1.978, 1.978, 9.251], [0.0, 1.978, 10.674], [0.0, 0.0, 12.097], [1.978, 0.0, 13.52], [1.978, 1.978, 14.944], [0.0, 1.978, 16.367], [0.0, 3.957, 0.712], [1.978, 3.957, 2.135], [1.978, 5.935, 3.558], [0.0, 5.935, 4.981], [0.0, 3.957, 6.404], [1.978, 3.957, 7.828], [1.978, 5.935, 9.251], [0.0, 5.935, 10.674], [0.0, 3.957, 12.097], [1.978, 3.957, 13.52], [1.978, 5.935, 14.944], [0.0, 5.935, 16.367], [3.957, 0.0, 0.712], [5.935, 0.0, 2.135], [5.935, 1.978, 3.558], [3.957, 1.978, 4.981], [3.957, 0.0, 6.404], [5.935, 0.0, 7.828], [5.935, 1.978, 9.251], [3.957, 1.978, 10.674], [3.957, 0.0, 12.097], [5.935, 0.0, 13.52], [5.935, 1.978, 14.944], [3.957, 1.978, 16.367], [3.957, 3.957, 0.712], [5.935, 3.957, 2.135], [5.935, 5.935, 3.558], [3.957, 5.935, 4.981], [3.957, 3.957, 6.404], [5.935, 3.957, 7.828], [5.935, 5.935, 9.251], [3.957, 5.935, 10.674], [3.957, 3.957, 12.097], [5.935, 3.957, 13.52], [5.935, 5.935, 14.944], [3.957, 5.935, 16.367], [0.015, 0.026, 17.786], [1.975, 0.003, 19.178], [1.988, 1.986, 20.491], [0.032, 2.009, 21.83], [0.014, 7.906, 23.157], [2.006, 0.0, 24.591], [1.959, 2.011, 25.931], [0.031, 1.984, 27.295], [0.011, 3.932, 17.792], [2.003, 3.956, 19.154], [1.956, 5.929, 20.47], [0.008, 5.903, 21.809], [0.037, 3.963, 23.175], [1.976, 3.956, 24.561], [2.01, 5.902, 25.924], [0.033, 5.931, 27.286], [3.942, 7.883, 17.794], [5.94, 7.894, 19.148], [5.923, 1.99, 20.497], [3.923, 1.982, 21.857], [3.943, 0.026, 23.18], [5.909, 0.004, 24.54], [5.959, 1.987, 25.952], [3.928, 2.012, 27.323], [3.946, 3.986, 17.799], [5.912, 3.98, 19.124], [5.957, 5.926, 20.474], [3.948, 5.933, 21.835], [3.921, 3.932, 23.198], [5.939, 3.951, 24.509], [5.901, 5.925, 25.943], [3.923, 5.902, 27.316], [0.015, 0.026, 28.687], [1.975, 0.003, 30.079], [1.988, 1.986, 31.392], [0.032, 2.009, 32.731], [0.011, 3.932, 28.693], [2.003, 3.956, 30.055], [1.956, 5.929, 31.371], [0.008, 5.903, 32.709], [3.942, 7.883, 28.694], [5.94, 7.894, 30.048], [5.923, 1.99, 31.397], [3.923, 1.982, 32.758], [3.946, 3.986, 28.7], [5.912, 3.98, 30.024], [5.957, 5.926, 31.374], [3.948, 5.933, 32.736]]}, "superlattice_after_relaxing": {"cell_A": [[7.914, 0.0, 0.0], [0.0, 7.914, 0.0], [0.0, 0.0, 33.429]], "symbols": ["Ge", "Ge", "Ge", "Ge", "Ge", "Ge", "Ge", "Ge", "Ge", "Ge", "Ge", "Ge", "Ge", "Ge", "Ge", "Ge", "Ge", "Ge", "Ge", "Ge", "Ge", "Ge", "Ge", "Ge", "Ge", "Ge", "Ge", "Ge", "Ge", "Ge", "Ge", "Ge", "Ge", "Ge", "Ge", "Ge", "Ge", "Ge", "Ge", "Ge", "Ge", "Ge", "Ge", "Ge", "Ge", "Ge", "Ge", "Ge", "Ge", "Si", "Si", "Si", "Ge", "Ge", "Si", "Si", "Ge", "Si", "Si", "Si", "Si", "Si", "Si", "Ge", "Ge", "Si", "Ge", "Si", "Si", "Ge", "Ge", "Ge", "Si", "Si", "Si", "Ge", "Si", "Ge", "Ge", "Si", "Ge", "Si", "Si", "Si", "Ge", "Si", "Si", "Si", "Ge", "Si", "Ge", "Si", "Si", "Si", "Si", "Ge"], "positions_A": [[0.002, -0.001, 0.669], [1.969, -0.001, 2.121], [1.97, 1.979, 3.545], [0.0, 1.979, 4.978], [-0.001, -0.001, 6.399], [1.979, -0.001, 7.822], [1.978, 1.978, 9.248], [-0.0, 1.976, 10.677], [-0.0, 0.001, 12.111], [1.986, 0.002, 13.531], [1.987, 1.981, 14.958], [-0.003, 1.978, 16.364], [0.001, 3.959, 0.677], [1.972, 3.96, 2.122], [1.975, 5.937, 3.547], [-0.003, 5.936, 4.971], [-0.001, 3.959, 6.399], [1.979, 3.958, 7.823], [1.978, 5.937, 9.25], [0.0, 5.938, 10.678], [-0.0, 3.956, 12.101], [1.98, 3.955, 13.524], [1.984, 5.932, 14.949], [0.004, 5.936, 16.367], [3.955, 0.022, 0.708], [5.945, 0.006, 2.115], [5.943, 1.979, 3.547], [3.956, 1.979, 4.965], [3.957, 0.001, 6.394], [5.934, 0.0, 7.823], [5.936, 1.978, 9.249], [3.957, 1.978, 10.673], [3.957, 0.0, 12.098], [5.928, -0.001, 13.533], [5.927, 1.982, 14.953], [3.96, 2.002, 16.4], [3.955, 3.937, 0.705], [5.942, 3.953, 2.118], [5.938, 5.937, 3.537], [3.959, 5.937, 4.966], [3.957, 3.958, 6.394], [5.935, 3.958, 7.824], [5.935, 5.937, 9.25], [3.957, 5.936, 10.674], [3.957, 3.957, 12.098], [5.934, 3.957, 13.525], [5.931, 5.932, 14.956], [3.953, 5.91, 16.389], [0.0, 0.001, 17.796], [1.974, 0.003, 19.171], [1.983, 1.986, 20.486], [0.036, 2.011, 21.836], [0.016, 7.903, 23.157], [2.007, -0.0, 24.595], [1.959, 2.012, 25.934], [0.033, 1.985, 27.297], [0.002, 3.955, 17.79], [2.005, 3.953, 19.14], [1.963, 5.926, 20.462], [0.012, 5.899, 21.804], [0.04, 3.964, 23.179], [1.977, 3.956, 24.565], [2.012, 5.9, 25.928], [0.035, 5.93, 27.29], [3.957, 7.908, 17.807], [5.94, 7.893, 19.17], [5.929, 1.993, 20.507], [3.919, 1.983, 21.856], [3.941, 0.027, 23.181], [5.908, 0.004, 24.541], [5.959, 1.988, 25.956], [3.925, 2.015, 27.329], [3.955, 3.96, 17.79], [5.909, 3.979, 19.128], [5.951, 5.921, 20.484], [3.944, 5.93, 21.843], [3.919, 3.929, 23.202], [5.939, 3.951, 24.511], [5.899, 5.924, 25.948], [3.92, 5.898, 27.322], [0.02, 0.028, 28.687], [1.975, 0.003, 30.089], [1.987, 1.982, 31.41], [0.021, 1.983, 32.736], [0.014, 3.93, 28.697], [1.998, 3.956, 30.073], [1.951, 5.934, 31.388], [-0.003, 5.932, 32.724], [3.937, 7.882, 28.695], [5.939, 7.894, 30.036], [5.924, 1.981, 31.392], [3.934, 1.978, 32.758], [3.943, 3.987, 28.714], [5.916, 3.98, 30.03], [5.964, 5.936, 31.367], [3.961, 5.938, 32.722]]}, "run_times": ["r²SCAN+rVV10 relaxation of a strained layer in VASP, 2 runs (4 to 32 atoms): 183 to 1,712 s each on 16 vCPUs (AMD EPYC, Intel Xeon).", "r²SCAN and HSE06 levels of a strained layer in VASP, 2 runs (4 to 32 atoms): 183 to 989 s each on 16 vCPUs (Intel Xeon).", "r²SCAN levels of a strained layer, without and with spin–orbit coupling, in VASP, 2 runs (4 to 32 atoms): 90 to 548 s each on 16 vCPUs (AMD EPYC).", "r²SCAN relaxation of the superlattice in VASP (96 atoms): 1,091 s on 60 vCPUs (AMD EPYC)."]}